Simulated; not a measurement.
{"formula": "Ba8RhAu2", "space_group": "C2/m", "property": "electric field gradients and quadrupole couplings", "method": {"name": "r²SCAN+rVV10", "program": "dft", "known_error": "In our tests on 74 crystals, 83 quadrupole couplings of various elements lay typically 10% from the measured ones, and within 25% four times in five, though small ones can be far off."}, "notes": ["The gradients are for atoms at rest. Vzz is the tensor's principal value of largest size. A coupling is the size of eQVzz/h, for the isotope's tabulated quadrupole moment Q (Stone, IAEA, INDC(NDS)-0833, 2021). A site's number counts its element's sites in the structure's order. The gradients are calculated with harder PAW data than usual, which can change the gradients at elements other than Au by about a tenth.", "Spin–orbit coupling is left out, which can move the gradients at and beside Au. In our tests it moved some heavy elements' by next to nothing, and Bi's in Bi₂Se₃ by over half."], "caution": "Some of these results are doubtful; see the notes after them.", "structure": {"cell": {"a": 31.04, "b": 4.642, "c": 7.937, "beta": 104.71}, "sites": [["Ba", "4i", 0.0578, 0, 0.3624], ["Ba", "4i", 0.1882, 0, 0.8552], ["Ba", "4i", 0.309, 0, 0.6446], ["Ba", "4i", 0.4451, 0, 0.1037], ["Rh", "2a", 0, 0, 0], ["Au", "4i", 0.2508, 0, 0.2468]], "relaxed_in": "r²SCAN+rVV10", "starting_structure": "a calculated one from the Alexandria database"}, "values": {"sites": {"Ba1": {"Vzz_1e21_V_per_m2": -1.5, "asymmetry": 0.75, "isotope": "137Ba", "quadrupole_coupling_size_MHz": 8.58, "highest_NQR_line_MHz": 4.68}, "Ba2": {"Vzz_1e21_V_per_m2": 0.36, "asymmetry": 0.58, "isotope": "137Ba", "quadrupole_coupling_size_MHz": 2.05, "highest_NQR_line_MHz": 1.08}, "Ba3": {"Vzz_1e21_V_per_m2": 0.63, "asymmetry": 0.67, "isotope": "137Ba", "quadrupole_coupling_size_MHz": 3.59, "highest_NQR_line_MHz": 1.93}, "Ba4": {"Vzz_1e21_V_per_m2": -3.1, "asymmetry": 0.86, "isotope": "137Ba", "quadrupole_coupling_size_MHz": 17.7, "highest_NQR_line_MHz": 9.87}, "Rh": {"Vzz_1e21_V_per_m2": 3.98, "asymmetry": 0.82}}}, "ground_state": {"method": "r²SCAN+rVV10", "program": "dft", "energy_above_hull_meV_per_atom": 28, "magnetic_order": "none"}, "notes_on_the_results": {"notes": ["At Au, a coarser mesh of k-points changes the gradient by 6%.", "By Löwdin's projections, Au's d orbitals hold 9.67 electrons, and dxy + dx²−y² − (dxz + dyz)/2 − dz² is 0.00, with z along the axis of Vzz. These counts move charge from anions to cations, so they compare only between sites with like neighbours, and to about 0.03 electron. A positive imbalance makes Vzz more positive, but uneven p orbitals, which aren't counted, often outweigh it.", "At Ba1, Ba2, Ba3, Ba4 and Rh, a coarser mesh of k-points may change the gradient by up to a quarter, or by 0.04 × 10²¹ V/m² where it is small.", "Where the asymmetry is near 1, Vzz's sign and axis say little."]}, "run_times": {"this_property": ["r²SCAN+rVV10 single point with electric field gradients, 2 runs (11 atoms, 800 eV cutoff): 81 s (192 k-points) and 2.4 min (405 k-points) on 16 vCPUs (AMD EPYC).", "r²SCAN+rVV10 single point (11 atoms, 192 k-points): 34 s on 16 vCPUs (AMD EPYC).", "Together these used 69 vCPU-minutes."]}}